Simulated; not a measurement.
{"series": "Ru through monolayer 1H-MoS₂ with two S vacancies, one in each face and as close as they can be, under biaxial tension", "what_changes": "the strain", "about": "These values are gathered from the members' own records, and the series may have further members that aren't given here. A pair of members is compared in the methods that have both. The methods disagree on it if two put it in opposite orders, each by more than any stated margin, and it's otherwise too close to tell if one is within that margin. Signs are counted likewise. A percentage is null where the mean size is within the margin. Agreement between methods doesn't show that they're right.", "quantities": [{"quantity": "the barrier for one neutral atom to pass through, from where it lands on the upper face (0 where it falls into the opening; a low one can hide a deep trap, as it leaves out the energy to get away), in eV", "methods_and_checks": ["Plane-wave PAW DFT in our DFT code, on a neutral, free-standing sheet. r²SCAN+rVV10 (in TaS₂ and NbS₂, rev-vdW-DF2) relaxed the minima and paths, which the learned potential PET-MAD-S 1.6 proposed, and the other functionals are single points at its structures. The barriers are unchecked, as we found no measured one for a metal's passage through a known opening. Against related measurements, mostly on supported sheets or bulk crystals, r²SCAN+rVV10 missed two of our marks. Taking a top under the free atom's energy plus 0.3 eV as passable, it gave 4 of 5 reported outcomes (3 of them inferred with DFT's help), but not the only one that was blocked, Au at bilayer silica. For K on graphene it gave a binding 46% (0.46 eV) stronger, and a height just over 7% lower, than those on graphite, against marks of 25% and 7%. It met our marks on 6 bond lengths in graphene's holes (1.2% off on average; 4 are EXAFS fits of N-doped carbon powders) and on adatoms' sites and magnetism (5 of 6 right, but not Co's site). The search can miss a lower path or minimum. A second one, with other random starts and twice the effort, moved 5 of 58 random cases' barriers by over 0.1 eV: one down by 0.4 eV (53%), and four up by 8 to 14%. Another learned potential led DFT to a barrier over 0.1 eV lower in 2 of 27 (by 4 to 5%), and to such a deeper minimum in 1 of 28 (by 7% of its binding). Cells about twice as large moved 10 barriers by 0.05 eV on average (1.5% of their mean, but 45% of the smallest), and their binding energies by up to 7%, though the cases that depend most on the k-mesh weren't among them. In 4 cases VASP, on the same structures, differed by up to 0.02 eV in the barrier (at most 8%) and up to 0.13 eV in the binding energy (29% of that one)."], "members": [{"member": "0%", "r²SCAN+rVV10": 2.73, "HSE06+rVV10": 2.71, "rev-vdW-DF2": 2.44, "RPBE": 2.87}, {"member": "2%", "note": "In r²SCAN+rVV10 the cell's moment is 2 μB at the upper landing and 0 at the top, so the barrier assumes that the spin changes freely on the way. In r²SCAN+rVV10 the opening holds the atom 2.0 eV more tightly than the perfect sheet does, so getting away costs more than passing.", "r²SCAN+rVV10": 1.49, "HSE06+rVV10": 1.38, "rev-vdW-DF2": 1.28, "RPBE": 1.64}, {"member": "4%", "note": "From above the atom can stop at a height of 1.2 Å, but a way that never rises more than 0.1 eV above that leads on to a minimum that is 0.12 eV lower, in r²SCAN+rVV10 on the coarser k-mesh. So that minimum is taken as the landing. In r²SCAN+rVV10 the cell's moment is 0 μB at the upper landing and 2 at the top, so the barrier assumes that the spin changes freely on the way. In r²SCAN+rVV10 the opening holds the atom 2.6 eV more tightly than the perfect sheet does, so getting away costs more than passing.", "r²SCAN+rVV10": 0.88, "HSE06+rVV10": 0.7, "rev-vdW-DF2": 0.96, "RPBE": 1.0}, {"member": "6%", "note": "In r²SCAN+rVV10 the cell's moment is 2 μB at the upper landing and 0 at the top, so the barrier assumes that the spin changes freely on the way. In r²SCAN+rVV10 the opening holds the atom 3.5 eV more tightly than the perfect sheet does, so getting away costs more than passing.", "r²SCAN+rVV10": 0.49, "HSE06+rVV10": 0.44, "rev-vdW-DF2": 0.51, "RPBE": 0.54}], "agreement": {"margin": 0.1, "all methods": {"on_each_member's_sign": {"agree": 4, "disagree": 0}, "on_each_pair's_order": {"agree": 6, "disagree": 0}}, "HSE06+rVV10 against r²SCAN+rVV10": {"on_each_member's_sign": {"agree": 4, "disagree": 0}, "on_each_pair's_order": {"agree": 6, "disagree": 0}, "mean_difference": -0.09, "mean_absolute_difference_as_percent_of_the_mean_size": 6.4, "mean_absolute_difference_in_changes_between_members_as_percent_of_their_mean_size": 7.4}, "rev-vdW-DF2 against r²SCAN+rVV10": {"on_each_member's_sign": {"agree": 4, "disagree": 0}, "on_each_pair's_order": {"agree": 6, "disagree": 0}, "mean_difference": -0.1, "mean_absolute_difference_as_percent_of_the_mean_size": 10.7, "mean_absolute_difference_in_changes_between_members_as_percent_of_their_mean_size": 18.3}, "RPBE against r²SCAN+rVV10": {"on_each_member's_sign": {"agree": 4, "disagree": 0}, "on_each_pair's_order": {"agree": 6, "disagree": 0}, "mean_difference": 0.115, "mean_absolute_difference_as_percent_of_the_mean_size": 8.2, "mean_absolute_difference_in_changes_between_members_as_percent_of_their_mean_size": 4.4}}}, {"quantity": "the atom's binding energy in the deepest minimum that was found at the opening with the sheet's atoms in their places, from the free atom (positive where it binds), in eV", "methods_and_checks": ["Plane-wave PAW DFT in our DFT code, on a neutral, free-standing sheet. r²SCAN+rVV10 (in TaS₂ and NbS₂, rev-vdW-DF2) relaxed the minima and paths, which the learned potential PET-MAD-S 1.6 proposed, and the other functionals are single points at its structures. The barriers are unchecked, as we found no measured one for a metal's passage through a known opening. Against related measurements, mostly on supported sheets or bulk crystals, r²SCAN+rVV10 missed two of our marks. Taking a top under the free atom's energy plus 0.3 eV as passable, it gave 4 of 5 reported outcomes (3 of them inferred with DFT's help), but not the only one that was blocked, Au at bilayer silica. For K on graphene it gave a binding 46% (0.46 eV) stronger, and a height just over 7% lower, than those on graphite, against marks of 25% and 7%. It met our marks on 6 bond lengths in graphene's holes (1.2% off on average; 4 are EXAFS fits of N-doped carbon powders) and on adatoms' sites and magnetism (5 of 6 right, but not Co's site). The search can miss a lower path or minimum. A second one, with other random starts and twice the effort, moved 5 of 58 random cases' barriers by over 0.1 eV: one down by 0.4 eV (53%), and four up by 8 to 14%. Another learned potential led DFT to a barrier over 0.1 eV lower in 2 of 27 (by 4 to 5%), and to such a deeper minimum in 1 of 28 (by 7% of its binding). Cells about twice as large moved 10 barriers by 0.05 eV on average (1.5% of their mean, but 45% of the smallest), and their binding energies by up to 7%, though the cases that depend most on the k-mesh weren't among them. In 4 cases VASP, on the same structures, differed by up to 0.02 eV in the barrier (at most 8%) and up to 0.13 eV in the binding energy (29% of that one)."], "members": [{"member": "0%", "r²SCAN+rVV10": 4.72, "HSE06+rVV10": 4.55, "rev-vdW-DF2": 4.88, "RPBE": 3.85}, {"member": "2%", "r²SCAN+rVV10": 4.93, "HSE06+rVV10": 4.76, "rev-vdW-DF2": 5.1, "RPBE": 4.06}, {"member": "4%", "r²SCAN+rVV10": 5.71, "HSE06+rVV10": 5.51, "rev-vdW-DF2": 6.08, "RPBE": 4.7}, {"member": "6%", "r²SCAN+rVV10": 6.77, "HSE06+rVV10": 6.53, "rev-vdW-DF2": 7.09, "RPBE": 5.7}], "agreement": {"margin": 0.1, "all methods": {"on_each_member's_sign": {"agree": 4, "disagree": 0}, "on_each_pair's_order": {"agree": 6, "disagree": 0}}, "HSE06+rVV10 against r²SCAN+rVV10": {"on_each_member's_sign": {"agree": 4, "disagree": 0}, "on_each_pair's_order": {"agree": 6, "disagree": 0}, "mean_difference": -0.195, "mean_absolute_difference_as_percent_of_the_mean_size": 3.5, "mean_absolute_difference_in_changes_between_members_as_percent_of_their_mean_size": 3.5}, "rev-vdW-DF2 against r²SCAN+rVV10": {"on_each_member's_sign": {"agree": 4, "disagree": 0}, "on_each_pair's_order": {"agree": 6, "disagree": 0}, "mean_difference": 0.255, "mean_absolute_difference_as_percent_of_the_mean_size": 4.6, "mean_absolute_difference_in_changes_between_members_as_percent_of_their_mean_size": 11.3}, "RPBE against r²SCAN+rVV10": {"on_each_member's_sign": {"agree": 4, "disagree": 0}, "on_each_pair's_order": {"agree": 6, "disagree": 0}, "mean_difference": -0.955, "mean_absolute_difference_as_percent_of_the_mean_size": 17.3, "mean_absolute_difference_in_changes_between_members_as_percent_of_their_mean_size": 10.7}}}]}